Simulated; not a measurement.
{"material": "amorphous Ge₃₄S₃₇Te₂₉", "family": "selector and phase-change alloys", "design": {"base": "Te", "second": "Ge", "second_percent": 34, "third": "S", "third_percent": 37, "fourth": null, "fourth_percent": 0}, "nominal_atomic_percent": {"Ge": 34.0, "S": 37.0, "Te": 29.0}, "method": "A learned potential (a NEP) cooled 6 melts of about 100 atoms (starting temperature 1200 K) at 0.7 K/ps, under 0.3 GPa, and another, PET-MAD, annealed them. r²SCAN+rVV10 then relaxed each glass's atoms and volume at 0 K. The melts were cooled under a load, which was chosen to bring six trial glasses near their measured densities. So fast a quench leaves more disorder than a real glass has, and the composition may really crystallise or unmix. VASP then calculated the cells in r²SCAN+rVV10 at one k-point, without spin. A cell counts as relaxed if no force is over 0.15 eV/Å. A learned potential proposes how the ions follow a strain or a field, and directions in which it slides are pinned. That can leave one cell's modulus a fifth too high. The moduli are Voigt's averages, an upper bound. Neighbours are counted within 0.4 Å of the sum of their covalent radii but not across four-membered rings, and their means are over the atoms. The mean bond length averages each kind of bond's median. The formation energy is from the elements' crystals and molecules, whose runs had their own cutoff and k-meshes, with no correction. The electrons' responses are plain r²SCAN's. The spectrum is of independent electrons on a finer mesh, with the empty bands raised by HSE06's shift. Tauc's line is fitted where α is 100,000 to 400,000 per cm. The index is at 1550 nm, from that spectrum alone. The index leaves out the defects' absorption, below the Tauc gap or under 0.25 eV in r²SCAN. A nearly gapless cell's index can be a fifth from the others'.", "check_against_measurements": {"summary": "Against measurements on chalcogenide films and glasses, this method's mean error, and its root-mean-square error in a change, were: density 3% low and 4% (32 cases, and 1 with no value); Young's modulus 14% low and 20% (32 cases); index 7% high and 11% (18 cases); dielectric constant κ 4% high and 24% (8 cases, and 2 with no value); Tauc gap 22% low and 29% (27 cases). Over amorphous materials of all sorts, they were 1% high and 2% for 50 bond lengths, and 1% high and 13% for 53 coordination numbers. Between like materials the Tauc gap did no better than predicting no change. There were too few cases to judge dielectric constant κ. No formation energy or thermal conductivity was compared.", "properties": {"density": {"bar": "met", "least_change_taken_as_resolved": "10%"}, "Young's modulus": {"bar": "missed, with an error in a change of 20%, against a bar of 13% and 44% for predicting no change", "least_change_taken_as_resolved": "22%"}, "refractive index": {"bar": "missed, with an error in a change of 11%, against a bar of 3.5% and 22% for predicting no change", "least_change_taken_as_resolved": "13%"}, "mean bond length": {"bar": "missed, with an error in a change of 2.7% among films, against a bar of 2% and 22% for predicting no change", "least_change_taken_as_resolved": "4%"}, "mean coordination number": {"bar": "missed, with an error in a change of 13% (15% among films), against a bar of 10% and 69% for predicting no change", "least_change_taken_as_resolved": "17%"}}, "failed": {"Tauc gap, between like materials": "an error in a change of 29%, against a bar of 9% and 24% for predicting no change"}}, "remarks": ["Tauc's line is fitted to the cells' mean r²SCAN spectrum of independent electrons, raised by that much, where α is 100,000 to 400,000 cm⁻¹."], "density_g_per_cm3": {"mean": 4.079, "standard_error": 0.037, "cells": 6}, "youngs_modulus_gpa": {"mean": 20.929, "standard_error": 0.827, "cells": 6}, "refractive_index": {"mean": 2.864, "standard_error": 0.02, "cells": 4}, "static_dielectric_constant": {"mean": 12.069, "standard_error": 0.332, "cells": 4}, "tauc_gap_ev": {"mean": 1.111, "standard_error": 0.021, "cells": 4}, "mean_coordination": {"mean": 2.68, "standard_error": 0.01, "cells": 6}, "mean_bond_length_angstrom": {"mean": 2.417, "standard_error": 0.003, "cells": 6}, "formation_energy_ev_per_atom": {"mean": -0.13, "standard_error": 0.003, "cells": 6}, "reuss_lower_bound_on_youngs_modulus_gpa": 18.436, "neighbours": {"Ge": {"Ge": {"number": 0.333, "median_distance_angstrom": 2.505}, "S": {"number": 2.201, "median_distance_angstrom": 2.248}, "Te": {"number": 1.294, "median_distance_angstrom": 2.621}}, "S": {"Ge": {"number": 2.023, "median_distance_angstrom": 2.248}}, "Te": {"Ge": {"number": 1.517, "median_distance_angstrom": 2.621}, "Te": {"number": 0.621, "median_distance_angstrom": 2.776}}}, "spectrum": {"note": "Near and below the gap it includes the defect states that so fast a quench leaves.", "photon_energy_ev": [0.1, 0.6, 1.1, 1.6, 2.1, 2.6, 3.1, 3.6, 4.1], "epsilon_2": [0.0, 0.0, 0.196, 1.956, 3.874, 5.617, 6.725, 7.097, 7.264]}, "notes_on_the_results": {"remarks": ["HSE06's highest filled and lowest empty levels at Γ, which may be a defect's, lie 1.13, 1.21, 1.18, 1.37 eV apart in the cells. It puts the six levels on each side of the gap 0.46 eV further apart, on average, than r²SCAN does.", "The cells' own indices are 2.848, 2.825, 2.920, 2.863, and those cells' mean density is 4.042 g/cm³."]}, "run_times": ["melt and quench on a learned NEP in LAMMPS, and an anneal on PET-MAD-S 1.6, 6 runs (100 atoms): 1,130 to 1,155 s each on 4 vCPUs (AMD EPYC).", "r²SCAN+rVV10 relaxation in VASP, 6 runs (100 atoms): 350 to 1,947 s each on 16 vCPUs (AMD EPYC, Intel Xeon).", "r²SCAN response to a field in VASP, 4 runs (100 atoms): 1,207 to 4,208 s each on 16 vCPUs (AMD EPYC, Intel Xeon).", "r²SCAN+rVV10 force constants in VASP, 4 runs (100 atoms): 527 to 999 s each on 16 vCPUs (AMD EPYC, Intel Xeon).", "r²SCAN+rVV10 elastic constants in VASP, 6 runs (100 atoms): 911 to 1,810 s each on 16 vCPUs (AMD EPYC).", "HSE06 levels in VASP, 4 runs (100 atoms): 166 to 259 s each on 16 vCPUs (AMD EPYC, Intel Xeon).", "r²SCAN optical spectrum in VASP, 4 runs (100 atoms): 457 to 793 s each on 16 vCPUs (AMD EPYC, Intel Xeon)."]}